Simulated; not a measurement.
{"formula": "AgAsS", "space_group": "Pnma", "property": "surface energy and band edges", "of": {"face": "(0 1 0)", "termination": "AgAsS, with AgAsS at 1.93 Å beneath it as cut"}, "method": {"name": "r²SCAN on a slab, with HSE06 for the band edges that are marked so", "program": "dft", "known_error": "In our tests on ten faces, ionisation energies were on average 0.4 eV off in HSE06 and 0.8 in r²SCAN, and up to 1.1 and 1.7 too low (MgO), and seven faces' affinities 0.3 and 0.4 eV off on average, and up to 0.9 and 1.2; the surface energy is untested."}, "notes": ["The band edges given are the crystal's own.", "Broken As–As bonds may be left dangling, and a face that rebonds can have a far lower energy and other band edges.", "The surface stress is rough: in our test on one face of a metal, it went from 0.8 to 1.9 N/m with the mesh and the thickness.", "The cut breaks 5.5 Ag–S (2.55 Å) and 2.7 As–As (2.54 Å) bonds per nm², for the two new faces together.", "The slab is bare and stoichiometric. A learned potential (PET-OMat) chose its cut and starting positions, from which r²SCAN relaxed it, with its middle held. A reconstruction may have been missed.", "The remaining notes are on the crystal's structure and ground state.", "r²SCAN puts Cu's and Ag's filled d levels too high, so such a compound's gap is typically 0.6 to 1.1 eV too narrow, and can close."], "caution": "Some of these results are doubtful; see the notes after them.", "values": {"surface_energy_J_per_m2": 0.4, "ionisation_energy_eV": 5.01, "electron_affinity_eV": 4.9, "ionisation_energy_hse06_eV": 5.29, "electron_affinity_hse06_eV": 4.69, "work_function_eV": 5.19, "gap_at_face_eV": 0.0, "tensile_surface_stress_averaged_over_directions_N_per_m": 0.6, "outer_atoms_move_out_from_slab_middle_A": {"Ag": -0.66, "As": 0.0, "S": 0.05}}, "structure": {"cell": {"a": 12.029, "b": 3.863, "c": 6.048}, "sites": [["Ag", "4c", 0.1651, 0.25, 0.066], ["As", "4c", 0.0105, 0.25, 0.3648], ["S", "4c", 0.3431, 0.25, 0.2902]], "relaxed_in": "r²SCAN", "starting_structure": "a calculated one from the Materials Project", "slab": {"atoms": 60, "thickness_A": 19.3, "surface_cell": {"a": 6.05, "b": 12.03, "gamma": 90.0}}}, "ground_state": {"method": "r²SCAN", "program": "dft", "energy_above_hull_meV_per_atom": 17, "magnetic_order": "none"}, "notes_on_the_results": {"notes": ["The face has states of its own at the Fermi level. Moments or a larger reconstruction could open a gap and lower the energy.", "In the slab's middle the Fermi level lies 0.2 eV under the crystal's gap. In a thick crystal, charge would pass between the face and the inside and bend the bands, so the ionisation energy and the affinity may be too low by about as much.", "HSE06 was run on a mesh that is coarse for a slab with no gap, so its band edges are less sure.", "Another cut of this face gives 0.46 J/m²."]}, "run_times": {"this_property": ["The learned potential PET-OMat, first guess at the structure, which DFT may not use (12 atoms): 12 s on 4 vCPUs (AMD EPYC).", "The learned potential PET-OMat, screening and relaxations of candidate slabs, 3 runs (at most 128 atoms): from 1.8 min (1 face) to 6.3 min (13 faces) on 16 vCPUs (AMD EPYC), summing to 10 min.", "r²SCAN relaxation in a fixed cell (12 atoms, 24 k-points, cell with vacuum, 6 steps): 29 s on 4 vCPUs (AMD EPYC).", "r²SCAN relaxation in a fixed cell, 12 runs (cell with vacuum): from 23 s (24 atoms, 30 k-points, 2 steps) to 2.3 min (60 atoms, 18 k-points, 7 steps) on 16 vCPUs (AMD EPYC), summing to 11 min.", "r²SCAN single point, 5 runs: from 13 s (12 atoms, 15 k-points, cell with vacuum) to 49 s (24 atoms, 40 k-points, cell with vacuum) on 4 vCPUs (AMD EPYC), summing to 2.4 min.", "r²SCAN single point, 11 runs: from 14 s (36 atoms, 8 k-points, cell with vacuum) to 1.9 min (60 atoms, 45 k-points, cell with vacuum) on 16 vCPUs (AMD EPYC), summing to 8.5 min.", "r²SCAN single point with band energies, 3 runs (cell with vacuum): from 31 s (24 atoms, 40 k-points, bands at 26 k-points) to 3.1 min (60 atoms, 45 k-points, bands at 14 k-points) on 16 vCPUs (AMD EPYC), summing to 5.3 min.", "r²SCAN single point with band energies (12 atoms, 64 k-points, bands at 1 k-point): 11 s on 4 vCPUs (AMD EPYC).", "HSE06 single point with band energies, 2 runs (12 atoms, 64 k-points): 25 s (bands at 1 k-point) and 32 s (bands at 4 k-points) on 16 vCPUs (AMD EPYC).", "HSE06 single point, 5 runs: from 20 s (12 atoms, 15 k-points, cell with vacuum) to 4.7 min (36 atoms, 8 k-points, cell with vacuum) on 16 vCPUs (AMD EPYC), summing to 11 min.", "Together these used 13 vCPU-hours.", "These runs were for 5 cuts of its faces together."]}}